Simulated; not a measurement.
{"formula": "AgCrSnS4", "space_group": "Imma", "property": "relaxed structure and formation energy", "method": {"name": "r²SCAN", "program": "dft", "known_error": "On compounds other than oxides and halides in our tests, it missed measured formation enthalpies by 0.06 eV per atom and volumes by 1.6% on average. Its competing phases and elements may have used any of our builds. Put on one zero, their energies agreed within 0.13 meV per atom in nine of ten, but about one magnetic run in fifty ended in another state."}, "notes": ["A learned potential took the relaxation's first steps, and DFT finished it. No distortion of lower symmetry was looked for, except any that an order of spins or orbitals brings, so the crystal may be unstable against one.", "The values with spin–orbit coupling rest on a further run, with no atom moved and the spins started along c. All the others leave it out.", "The hull is built from a list of measured and predicted phases of these elements, in the same method. Most of those were relaxed by a learned potential and then loosely by DFT, which in a few left the potential's cell as it was.", "In our tests the cohesive energies of 22 transition metals missed by 0.4 eV per atom on average, and a compound carries its elements' errors in proportion.", "A label such as S1 counts that element's sites, in the structure's order.", "Our list of phases has no other structure of this formula, so none was compared.", "The relaxed crystal is itself among the listed phases, one from the Materials Project.", "Its gap is called direct or indirect in the zone of the magnetic cell, which is twice as large as the crystal's primitive cell and folds its bands.", "r²SCAN can choose the wrong magnetic order, or give one to a crystal that really has none."], "caution": "Some of these results are doubtful; see the notes after them.", "values": {"formation_energy_eV_per_atom": -0.67, "energy_above_hull_meV_per_atom": 0, "cohesive_energy_eV_per_atom": 3.73, "band_gap_eV": 0.92, "gap_is_direct": true, "least_direct_gap_eV": 0.92, "density_g_per_cm3": 4.69, "volume_Å3_per_atom": 20.56, "magnetic_order": "antiferromagnetic", "kind_of_order_is_decided_in_this_method": true, "net_moment_μB_per_formula_unit": 0.0, "formation_energy_with_spin_orbit_eV_per_atom": -0.667, "band_gap_with_spin_orbit_eV": 0.91, "dimensions_of_bonding": 3, "is_polar": false, "nearest_neighbours_Å": {"Cr–S": 2.44, "Ag–S": 2.46, "Sn–S": 2.55}, "neighbours": {"Ag": "4 S (2 at 2.46 and 2 at 2.52 Å) [AgS₄ tetrahedron, angles 98 to 122°]", "Cr": "6 S at 2.44 Å [CrS₆ octahedron, angles 83 to 97°]", "Sn": "6 S (2 at 2.55 and 4 at 2.58 Å) [SnS₆ octahedron, angles 82 to 98°]", "S1": "2 Cr at 2.44 Å, 1 Ag at 2.46 Å and 1 Sn at 2.55 Å", "S2": "1 Cr at 2.44 Å, 1 Ag at 2.52 Å and 2 Sn at 2.58 Å"}, "shortest_distances_of_other_pairs_Å": {"Cr–Cr": 3.65, "Cr–Sn": 3.7, "Sn–Sn": 3.77}, "lowest_mixture_of_other_formulas": [{"formula": "AgCrS2", "space_group": "R-3m", "share_of_atoms": 0.571, "formation_energy_eV_per_atom": -0.744, "structure_is_by_analogy": true}, {"formula": "SnS2", "space_group": "P-3m1", "share_of_atoms": 0.429, "formation_energy_eV_per_atom": -0.492, "structure_is_from": "the Materials Project"}], "energy_above_that_mixture_meV_per_atom": -34}, "measured": ["Measured on AgCrSnS4 (spinel, Fd-3m): density 4.752 g/cm³ (X-ray density).", "Measured on AgCrSnS4 (cubic, Fd-3m): density 4.61 g/cm³ (polycrystal, directly measured, below X-ray density).", "Measured on AgCrSnS4 (cubic, Fd-3m): density 4.752 g/cm³ (polycrystal, X-ray density from lattice parameter)."], "structure": {"cell": {"a": 7.307, "b": 7.547, "c": 10.439}, "sites": [["Ag", "4e", 0, 0.25, 0.6419], ["Cr", "4c", 0.25, 0.25, 0.25], ["Sn", "4a", 0, 0, 0], ["S", "8h", 0, 0.0354, 0.2434], ["S", "8i", 0.2403, 0.25, 0.0166]], "relaxed_in": "r²SCAN", "before_relaxation": {"source": "a calculated one from the Materials Project", "space_group": "Imma", "cell": {"a": 7.357, "b": 7.576, "c": 10.53}, "sites": [["Ag", "4e", 0, 0.25, 0.6348], ["Cr", "4c", 0.25, 0.25, 0.25], ["Sn", "4a", 0, 0, 0], ["S", "8h", 0, 0.0366, 0.245], ["S", "8i", 0.24, 0.25, 0.02]]}}, "notes_on_the_results": {"notes": ["Through its 4 S, Ag shares corners with 6 Cr and 6 Sn. Through its 6 S, Cr shares edges with 2 Cr and 4 Sn, and corners with 6 Ag. Through its 6 S, Sn shares edges with 4 Cr and 2 Sn, and corners with 6 Ag.", "The formation energy is relative to fcc Ag, antiferromagnetic bcc Cr, grey Sn and orthorhombic S₈.", "The AgCrS₂ in the mixture lies 14 meV per atom below a measured form, which is in space group R3m (COD 1534298).", "Without a U, the gap in r²SCAN of a compound with moments on an open d shell can be several times too narrow."]}, "run_times": {"relaxation_and_ground_state": ["The learned potential PET-OMat, first guess at the structure, which DFT may not use (14 atoms): 14 s on 4 vCPUs (AMD EPYC).", "r²SCAN single point, 5 runs (14 atoms): from 11 s (4×4×4 k-mesh, light settings) to 17 s (4×4×4 k-mesh, spin-polarised, light settings) on 4 vCPUs (AMD EPYC), summing to 71 s.", "r²SCAN single point, 9 runs (spin-polarised): from 9 s (14 atoms, 5×5×5 k-mesh) to 31 s (28 atoms, 32 k-points, light settings) on 16 vCPUs, summing to 2.2 min.", "r²SCAN relaxation, 2 runs (spin-polarised): 11 s (14 atoms, 4×4×4 k-mesh, 5 steps) and 33 s (28 atoms, 72 k-points, 4 steps) on 16 vCPUs (AMD EPYC).", "r²SCAN single point with band energies, 3 runs (28 atoms, spin-polarised): from 16 s (24 k-points, bands at 11 k-points) to 52 s (72 k-points, bands at 72 k-points) on 16 vCPUs (AMD EPYC), summing to 90 s.", "r²SCAN+SOC single point with band energies (28 atoms, 24 k-points, bands at 11 k-points): 4.8 min on 16 vCPUs (AMD EPYC).", "Together these used 2.6 vCPU-hours."]}}